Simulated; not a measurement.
{"formula": "Ca2Pd12As7", "space_group": "P-3", "property": "plasma frequency and Fermi velocity", "method": {"name": "r²SCAN", "program": "The DFT code and BoltzTraP2 26.3.1", "known_error": "In our tests on 28 metals, its plasma frequencies missed the measured ones by 13% in the median and were mostly too high, most of all in the magnets Fe and FeSn, at 1.7 and 2.6 times the measured."}, "notes": ["BoltzTraP2 interpolated the bands from 878 irreducible k-points. The sums over the Fermi surface are at 300 K, without spin–orbit coupling. The plasma frequency is Drude's, unscreened. All electrons are taken to have one mean free path λ, which isn't calculated. Correlations that make electrons heavier are left out."], "values": {"plasma_frequency_eV": 2.67, "rms_fermi_velocity_1e5_m_per_s": 2.9, "resistivity_times_mean_free_path_1e-16_ohm_m2": 21.3, "lowest_plasma_frequency_eV": 2.36, "highest_plasma_frequency_eV": 3.2, "resistivity_times_mean_free_path_along_best_axis_1e-16_ohm_m2": 15.9, "resistivity_times_mean_free_path_along_worst_axis_1e-16_ohm_m2": 25.7}, "structure": {"cell": {"a": 10.055, "c": 4.08}, "sites": [["Ca", "2d", "1/3", "2/3", 0.2536], ["Pd", "6g", 0.0581, 0.4371, 0.7505], ["Pd", "6g", 0.1089, 0.2527, 0.2714], ["As", "1a", 0, 0, 0], ["As", "6g", 0.1182, 0.707, 0.7548]], "relaxed_in": "r²SCAN", "starting_structure": "a calculated one from the Alexandria database"}, "ground_state": {"method": "r²SCAN", "program": "dft", "energy_above_hull_meV_per_atom": 0, "magnetic_order": "none"}, "notes_on_the_results": {"notes": ["The plasma frequency is 2.36 eV in the ab plane and 3.20 along c, with a root mean square of 2.67. On their own k-mesh, these sums have 0.55 states per eV and atom at the Fermi level.", "The resistivity times λ is 25.7 × 10⁻¹⁶ Ω m² in the ab plane and 15.9 along c, with a harmonic mean of 21.3."]}, "run_times": {"this_property": ["r²SCAN single point with band energies, 8 runs (21 atoms, 144 k-points): from 23 s (bands at 50 k-points) to 2.9 min (bands at 439 k-points) on 16 vCPUs, summing to 14 min.", "BoltzTraP2, band interpolation and Boltzmann transport, 4 runs (21 atoms, 10 bands): from 3 s (50 irreducible k-points) to 6 s (878 irreducible k-points) on 4 vCPUs (AMD EPYC), summing to 15 s.", "Together these used 3.8 vCPU-hours."]}}